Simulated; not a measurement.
{"formula": "Zr3Pd", "space_group": "Cmcm", "property": "orbital make-up of the electronic states", "method": {"name": "r²SCAN, with Löwdin's projections of the states", "program": "our DFT code", "known_error": "In our tests on 61 crystals, our DFT code and VASP agreed within 0.05 eV on a centre and 1 point on a share nine times in ten, but another choice of orbitals often changes a share by 10 to 60% of itself, and typically moves a centre by 0.1 eV, or by 0.3 for an early metal's d and 0.7 for a metal's p."}, "notes": ["Our DFT code projects the states on free atoms' orbitals, made orthogonal by Löwdin's method, and our own script averages over energy, so counts and shares are approximate.", "A shell's centre is the mean energy of the middle 80% of its filled states, over all its element's atoms, and its marks are the means around their 10% and 90% points. Its count includes its share of the bonds, so a formally empty shell has one too.", "Energies are from the Fermi level, and states are counted down to −12 eV, or −17 for Zr 4d. A shell may have gaps between its marks, so its centre is a mean and needn't be a level. Weight in a distant band can pull a mark far out, and the centre too.", "Densities of states are of both spins, and are converged to about 5%, except beside narrow peaks and in dips. Those at the Fermi level are averaged over about 0.1 eV, so beside a steep edge they take in its tail.", "The rest of the states lies in shells that aren't named, such as most elements' outer s, or in no orbital, as between the atoms. Most metals' empty p shells aren't projected on, so their neighbours' counts and shares take in part of that weight."], "caution": "The crystal's structure or ground state is in some doubt; see the notes after the results.", "structure": {"cell": {"a": 3.273, "b": 10.89, "c": 9.508}, "sites": [["Zr", "4c", 0, 0.0717, 0.25], ["Zr", "8f", 0, 0.3686, 0.0428], ["Pd", "4c", 0, 0.7775, 0.25]], "relaxed_in": "r²SCAN", "starting_structure": "a calculated one from the Alexandria database"}, "values": {"filled_shells": {"Zr 4d": {"electrons_per_atom": 3.0, "centre_eV": -1.53, "lower_mark_eV": -4.1, "upper_mark_eV": -0.3}, "Pd 4d": {"electrons_per_atom": 9.1, "centre_eV": -4.15, "lower_mark_eV": -4.6, "upper_mark_eV": -2.9}}, "states_at_the_fermi_level_per_eV_per_atom": 1.04, "mean_states_per_eV_per_atom_in_ranges_from_the_fermi_level": {"−1.5 to 0 eV": 1.07, "−0.3 to 0 eV": 0.91, "0 to 0.3 eV": 1.08, "0 to 1.5 eV": 1.06}, "shares_at_the_fermi_level_percent": {"Zr 4d": 77, "Pd 4d": 5, "the rest": 18}, "states_at_the_fermi_level_per_eV_per_atom_of_its_element": {"Zr 4d": 1.07, "Pd 4d": 0.2}}, "ground_state": {"method": "r²SCAN", "program": "our DFT code", "energy_above_hull_meV_per_atom": 25, "magnetic_order": "none"}, "notes_on_the_results": {"notes": ["Within 1.5 eV of the Fermi level the density of states, per eV and atom and averaged over about 0.1 eV, is highest (1.61) at −0.90 eV. It stays above half of that from −1.28 to +0.68 eV. Within 1.5 eV of the Fermi level it is lowest (0.78) at −1.35 eV.", "The remaining notes are on the crystal's structure and ground state.", "Learned potentials relaxed some other structures of this formula and put them higher, and DFT didn't calculate them, so one may still be lower."]}, "run_times": {"this_property": ["Our DFT code, r²SCAN single point with density of states (8 atoms, 484 k-points, 3,087-point k-mesh for the density of states): 27 s on 16 vCPUs (AMD EPYC)."]}}